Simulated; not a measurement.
{"formula": "ZrRu6P4", "space_group": "P-6m2", "property": "surface energy and work function", "of": {"face": "(0 0 0 1)", "terminations": ["Ru3P3, with ZrRu3P at 1.85 Å beneath it as cut", "ZrRu3P, with Ru3P3 at 1.85 Å beneath it as cut"]}, "method": {"name": "r²SCAN on a slab", "program": "dft", "known_error": "In our r²SCAN tests, work functions were 0.2 eV too low on average and up to 0.7 (37 faces of 16 crystals), and five elements' mean surface energies within 21% of measurement; compounds' are untested."}, "notes": ["The surface stress is rough: in our test on one face of a metal, it went from 0.8 to 1.9 N/m with the mesh and the thickness.", "The slab's two sides differ, so its energy and stress are their means, and any pair of numbers is in the order of the terminations.", "The slab is bare and stoichiometric. A learned potential (PET-OMat) chose its cut and starting positions, from which r²SCAN relaxed it, with its middle held. A reconstruction may have been missed, and no other thickness was tried."], "structure": {"cell": {"a": 6.841, "c": 3.707}, "sites": [["Zr", "1a", 0, 0, 0], ["Ru", "3j", 0.5336, 0.4664, 0], ["Ru", "3k", 0.1957, 0.8043, 0.5], ["P", "1c", "1/3", "2/3", 0], ["P", "3k", 0.8109, 0.1891, 0.5]], "relaxed_in": "r²SCAN", "starting_structure": "a calculated one, made by putting other elements into a structure from the Materials Project or the Crystallography Open Database and relaxing it with the learned potential PET-OMat", "slab": {"atoms": 33, "thickness_A": 11.1, "surface_cell": {"a": 6.84, "b": 6.84, "gamma": 120.0}}}, "values": {"mean_surface_energy_J_per_m2": 2.57, "work_function_eV": [4.83, 4.5], "mean_tensile_surface_stress_averaged_over_directions_N_per_m": 1.8, "outer_atoms_move_out_from_slab_middle_A": [{"Ru": -0.01, "P": -0.11}, {"Zr": -0.29, "Ru": -0.07, "P": 0.02}]}, "ground_state": {"method": "r²SCAN", "program": "dft", "energy_above_hull_meV_per_atom": 12, "magnetic_order": "none"}, "notes_on_the_results": {"notes": ["The cut breaks 22.2 Ru–P (2.47 to 2.48 Å), 14.8 Ru–Ru (2.80 Å), 7.4 Zr–P (2.91 Å), 7.4 Zr–Ru (2.97 Å) and 2.5 Zr–Zr (3.71 Å) bonds per nm², for the two new faces together."]}, "run_times": {"this_property": ["The learned potential PET-OMat, first guess at the structure, which DFT may not use (11 atoms): 8 s on 4 vCPUs (AMD EPYC).", "The learned potential PET-OMat, screening and relaxations of candidate slabs, 3 runs (at most 112 atoms): from 33 s (1 face) to 4.7 min (11 faces) on 16 vCPUs (AMD EPYC), summing to 6.4 min.", "r²SCAN relaxation in a fixed cell, 4 runs (cell with vacuum): from 38 s (33 atoms, 36 k-points, 6 steps) to 71 s (44 atoms, 30 k-points, 6 steps) on 16 vCPUs, summing to 3.7 min.", "r²SCAN single point, 6 runs: from 32 s (33 atoms, 64 k-points, cell with vacuum) to 3.0 min (55 atoms, 64 k-points, cell with vacuum) on 16 vCPUs (Intel Xeon), summing to 9.1 min.", "r²SCAN single point, 2 runs (11 atoms): 49 s (1,152 k-points) and 2.5 min (1,320 k-points) on 4 vCPUs (Intel Xeon).", "Together these used 5.4 vCPU-hours.", "These runs were for 4 cuts of its faces together."]}}